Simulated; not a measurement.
{"material": "amorphous SiO₂/largely crystalline HfO₂ with an oxide layer of 50% Tm and 50% Y", "family": "dipole layers between amorphous silica and largely crystalline hafnia", "design": {"dopant": "Y", "codopant": "Tm", "share": 50}, "added_cations_1e14_per_cm2": {"Tm": 3.63, "Y": 3.63}, "method": "Learned potentials made this structure. NEP89 quenched the two films, and PET-MAD relaxed them, and then, with every mass set to 25 u, melted the middle of the stack at 5000 K, held it at 3200 K for 4.5 ps, cooled it to 1400 K in 9 ps and then to 100 K, and relaxed it. r²SCAN in our DFT code at 500 eV (PAW, Γ point, dipole correction) then relaxed it for up to 12 steps, towards 0.12 eV/Å. Atoms tagged 0 stayed where the potentials put them, and those tagged 2 moved as one body. The undoped stacks' and crystalline oxides' values were calculated beforehand in our DFT code, with the same PAW files. A threshold shift is the vacuum step of a blank, which is the same stack with a layer of HfO₂, less this stack's. The learned potential is poor for open 4f shells, so it melted Lu in place of Tm, and only the DFT relaxation tells the two apart. There Tm is trivalent, with its 4f electrons held in the core, so their levels are left out of the gap.", "check_against_measurements": "This method missed its check: for six elements, differences between mean shifts were 0.32 V off, where 0.25 was allowed and predicting no change gives 0.44. That supports a large change's direction, and not its size. The other quantities are unchecked. No measured shift was compared for Tm. Measured with Y alone, in other stacks: −0.14 V for 0.1 nm of its oxide, and −0.22 V for 0.7 nm (Zheng et al., IEEE Transactions on Electron Devices, 2022).", "limits": "There is no silicon channel, gate metal or fixed charge, and the layer was put at the interface by hand. The potentials have no explicit long-range electrostatics. PET-MAD's energies favour large dipoles more than r²SCAN's do, so it probably exaggerates differences between layers. The slab's free faces can set its gap. The melt's height is fixed by an assumed volume for each oxide, which the added thickness mostly repeats.", "note": "This is one small glass. Its step scatters from glass to glass by 0.6 to 1.2 V, depending on the layer, so only the mean of many is a prediction. A state's shares are as our DFT code divides it among the atoms, and another division would give other shares.", "caution": "Some of these results are doubtful; see the notes after them.", "zero_of_the_shifts": "The blank only adds HfO₂ to HfO₂, which should shift nothing, yet its vacuum step lies 0.26 ± 0.05 V from that of the stack with no layer, for an unknown cause. So the zero of these shifts is unsure by about that much, and those from the blank were mostly more negative than the measured ones.", "threshold_shift_of_all_cells_V": {"mean": -0.305, "standard_error": 0.077, "cells": 127, "mean_from_the_stack_with_no_layer": -0.043}, "r2SCAN": {"vacuum_step_hafnia_less_silica_eV": -0.961, "slab_gap_eV": 4.308, "highest_filled_state_shares": {"O": 0.94, "Si": 0.0, "Hf": 0.06, "Tm": 0.0, "Y": 0.0}, "lowest_empty_state_shares": {"O": 0.42, "Si": 0.0, "Hf": 0.58, "Tm": 0.0, "Y": 0.0}, "threshold_shift_V": -0.598, "largest_force_left_eV_per_angstrom": 0.048, "dopants": {"Tm": {"effective_coordination_number": 5.07, "oxygen_bond_angstrom": 2.215, "share_of_its_oxygens_on_Si": 0.47, "share_of_its_oxygens_on_Hf": 0.47}, "Y": {"effective_coordination_number": 5.68, "oxygen_bond_angstrom": 2.271, "share_of_its_oxygens_on_Si": 0.48, "share_of_its_oxygens_on_Hf": 0.52}}, "Si_O_Si_bridges": 42, "oxygens_on_one_Si": 12, "O_O_bonds": 0}, "structure_from_the_learned_potentials": {"cell_angstrom": [10.5, 10.5, 29.0], "elements": "O O Si O O O O Si Si O O Si O O O Si O O Si Si Si O O Si O O O Si O O Si Si O O O O O Si Si O O O Si Si O O Si O O Si O O O O O O O O O Si O Si Si O O O O Si Si O O Si O Hf O Hf O Hf Hf O O Hf Hf O O O O Hf O O O O O O O Hf O Hf O Hf O Hf O O Hf O O Hf O O O Hf O Hf O O O O O Hf O O O Hf O O O O Hf Hf O Hf Hf Hf O O O Hf O O O O O Hf Tm O O Tm O O O Y Y Y O O O O O Y O O Tm Tm", "tags": "01110100010100111001001000001100110001001010111011101010000110101111011111221112112122221122211211111212211122222222111112111212122112122221122211111111111111111111", "positions_angstrom": [[2.293, 9.936, 7.118], [5.723, 0.408, 10.782], [4.409, 7.35, 11.697], [2.707, 5.311, 10.765], [10.026, 10.475, 7.323], [0.658, 6.66, 9.734], [7.614, 9.796, 6.014], [3.198, 8.731, 6.523], [0.568, 2.601, 8.591], [0.915, 9.563, 12.351], [9.346, 1.275, 5.226], [6.178, 9.923, 12.043], [1.461, 1.271, 8.599], [9.196, 4.045, 5.358], [5.43, 2.959, 12.31], [6.466, 6.051, 9.745], [8.119, 7.296, 12.946], [6.15, 9.936, 8.17], [1.002, 10.329, 8.017], [6.792, 3.703, 11.839], [3.392, 6.002, 7.4], [3.493, 7.612, 7.676], [6.468, 4.598, 10.484], [0.441, 7.893, 5.723], [5.853, 1.203, 6.208], [0.282, 7.858, 7.365], [1.754, 5.787, 7.466], [6.083, 5.442, 6.665], [7.164, 8.993, 11.165], [4.902, 8.832, 12.304], [0.398, 6.431, 8.175], [9.341, 2.633, 6.147], [7.882, 6.715, 10.211], [3.662, 2.954, 10.444], [2.081, 8.043, 5.451], [0.166, 2.857, 7.049], [4.703, 9.292, 6.042], [2.985, 4.15, 9.642], [6.062, 10.117, 6.553], [10.09, 9.16, 5.142], [2.862, 3.212, 13.053], [6.029, 2.026, 8.669], [2.219, 7.38, 15.745], [9.2, 10.286, 5.918], [0.755, 9.588, 9.506], [1.509, 3.776, 9.135], [0.078, 9.748, 10.987], [9.614, 5.577, 7.579], [8.016, 0.66, 9.535], [3.903, 2.467, 12.007], [9.762, 2.644, 9.529], [6.267, 6.156, 8.108], [4.383, 6.312, 12.913], [4.55, 5.86, 6.198], [6.806, 10.433, 13.421], [10.116, 6.56, 5.211], [7.469, 5.895, 5.892], [5.995, 3.833, 6.669], [8.076, 2.392, 7.126], [6.418, 0.575, 9.327], [3.596, 0.929, 12.216], [9.087, 5.544, 6.003], [8.86, 1.681, 10.451], [3.85, 4.76, 8.369], [9.867, 0.689, 11.238], [0.939, 6.305, 12.36], [5.258, 6.931, 10.398], [1.693, 6.583, 10.978], [6.465, 2.39, 7.151], [7.936, 2.583, 11.422], [2.85, 7.76, 11.216], [8.163, 7.782, 11.401], [9.475, 1.8, 19.485], [8.055, 0.366, 19.526], [4.662, 0.605, 21.849], [8.153, 1.867, 23.428], [9.245, 5.899, 15.09], [1.474, 6.191, 19.645], [2.824, 3.334, 18.083], [6.4, 3.018, 23.856], [3.422, 6.811, 18.912], [4.972, 7.818, 17.627], [9.9, 4.453, 22.325], [0.928, 10.197, 17.839], [4.661, 5.855, 21.843], [9.906, 0.577, 23.802], [1.15, 0.61, 21.844], [4.656, 7.115, 23.425], [0.734, 4.207, 14.381], [8.423, 10.046, 17.755], [9.909, 8.268, 23.854], [8.157, 8.583, 22.041], [4.658, 8.582, 22.036], [7.313, 1.955, 16.199], [5.987, 7.465, 16.038], [4.654, 1.867, 23.428], [6.444, 4.611, 20.299], [4.713, 5.449, 19.74], [9.66, 1.537, 14.576], [6.59, 3.268, 17.52], [6.866, 4.522, 15.975], [1.151, 1.868, 23.426], [0.712, 7.302, 16.392], [1.15, 3.334, 22.035], [1.153, 7.118, 23.421], [0.65, 7.75, 19.054], [9.977, 4.995, 20.101], [10.069, 3.491, 18.695], [6.41, 0.577, 23.799], [4.653, 3.329, 22.033], [2.903, 5.825, 23.787], [9.906, 9.705, 22.328], [8.149, 5.861, 21.844], [2.902, 4.448, 22.322], [8.151, 3.334, 22.037], [1.145, 5.858, 21.841], [6.466, 1.661, 19.034], [2.916, 4.53, 20.167], [6.428, 9.815, 20.244], [9.893, 8.613, 17.574], [2.855, 10.227, 20.149], [2.904, 8.265, 23.853], [1.342, 2.42, 19.146], [4.81, 0.438, 19.649], [8.094, 4.204, 18.477], [6.404, 5.825, 23.801], [2.228, 2.597, 16.387], [6.404, 8.267, 23.858], [0.388, 5.198, 16.04], [6.409, 9.7, 22.33], [8.162, 0.61, 21.846], [0.957, 0.484, 19.699], [7.985, 5.899, 19.598], [6.402, 4.452, 22.327], [9.887, 3.588, 16.7], [9.901, 3.019, 23.854], [2.904, 0.576, 23.795], [8.155, 7.115, 23.429], [2.902, 3.017, 23.853], [6.112, 6.816, 19.04], [9.837, 9.859, 20.206], [1.156, 8.585, 22.031], [9.9, 5.826, 23.797], [2.907, 9.701, 22.328], [7.08, 6.239, 14.697], [2.412, 0.295, 14.872], [3.788, 1.62, 18.358], [2.552, 5.246, 13.477], [2.002, 7.87, 14.232], [8.737, 7.123, 18.268], [1.214, 4.884, 18.061], [8.519, 3.418, 14.846], [2.888, 9.673, 13.104], [2.869, 0.102, 16.918], [9.406, 8.965, 15.487], [3.225, 8.32, 16.546], [7.372, 4.466, 13.147], [4.82, 9.737, 18.015], [9.642, 8.413, 11.219], [10.204, 7.816, 13.771], [2.519, 5.769, 15.63], [4.746, 4.175, 18.082], [8.146, 0.186, 15.243], [1.304, 2.107, 14.517]]}, "structure_after_r2SCAN": {"cell_angstrom": [10.5, 10.5, 29.0], "elements": "O O Si O O O O Si Si O O Si O O O Si O O Si Si Si O O Si O O O Si O O Si Si O O O O O Si Si O O O Si Si O O Si O O Si O O O O O O O O O Si O Si Si O O O O Si Si O O Si O Hf O Hf O Hf Hf O O Hf Hf O O O O Hf O O O O O O O Hf O Hf O Hf O Hf O O Hf O O Hf O O O Hf O Hf O O O O O Hf O O O Hf O O O O Hf Hf O Hf Hf Hf O O O Hf O O O O O Hf Tm O O Tm O O O Y Y Y O O O O O Y O O Tm Tm", "tags": "01110100010100111001001000001100110001001010111011101010000110101111011111221112112122221122211211111212211122222222111112111212122112122221122211111111111111111111", "positions_angstrom": [[2.293, 9.936, 7.118], [5.727, 0.39, 10.734], [4.49, 7.268, 11.684], [2.751, 5.236, 10.774], [10.026, 10.475, 7.323], [0.711, 6.649, 9.711], [7.614, 9.796, 6.014], [3.198, 8.731, 6.523], [0.568, 2.601, 8.591], [0.849, 9.386, 12.254], [9.346, 1.275, 5.226], [6.187, 9.847, 11.922], [1.461, 1.271, 8.599], [9.196, 4.045, 5.358], [5.413, 2.82, 12.179], [6.469, 5.954, 9.706], [8.138, 7.333, 12.788], [6.15, 9.936, 8.17], [1.002, 10.329, 8.017], [6.736, 3.607, 11.679], [3.392, 6.002, 7.4], [3.493, 7.612, 7.676], [6.412, 4.45, 10.306], [0.441, 7.893, 5.723], [5.853, 1.203, 6.208], [0.282, 7.858, 7.365], [1.754, 5.787, 7.466], [6.083, 5.442, 6.665], [7.098, 8.909, 10.972], [4.931, 8.77, 12.247], [0.398, 6.431, 8.175], [9.341, 2.633, 6.147], [7.899, 6.565, 10.163], [3.676, 2.862, 10.291], [2.081, 8.043, 5.451], [0.166, 2.857, 7.049], [4.703, 9.292, 6.042], [2.989, 4.11, 9.604], [6.062, 10.117, 6.553], [10.09, 9.16, 5.142], [2.871, 3.136, 12.87], [6.029, 2.026, 8.669], [2.25, 7.325, 15.523], [9.2, 10.286, 5.918], [0.838, 9.554, 9.465], [1.494, 3.789, 9.125], [0.063, 9.685, 10.889], [9.614, 5.577, 7.579], [8.036, 0.631, 9.485], [3.884, 2.358, 11.844], [9.762, 2.643, 9.525], [6.267, 6.156, 8.108], [4.602, 6.227, 12.898], [4.55, 5.86, 6.198], [6.826, 10.37, 13.276], [10.116, 6.56, 5.211], [7.469, 5.895, 5.892], [5.995, 3.833, 6.669], [8.076, 2.392, 7.126], [6.434, 0.574, 9.3], [3.51, 0.83, 11.981], [9.087, 5.544, 6.003], [8.878, 1.638, 10.413], [3.85, 4.76, 8.369], [9.91, 0.649, 11.172], [0.923, 6.22, 12.274], [5.284, 6.843, 10.366], [1.729, 6.515, 10.946], [6.465, 2.39, 7.151], [7.927, 2.505, 11.384], [2.918, 7.649, 11.218], [8.154, 7.747, 11.235], [9.502, 1.838, 19.16], [8.045, 0.434, 19.157], [4.65, 0.687, 21.435], [8.142, 1.949, 23.014], [9.18, 5.833, 14.804], [1.466, 6.244, 19.273], [2.812, 3.418, 17.673], [6.388, 3.1, 23.443], [3.409, 6.888, 18.563], [4.94, 7.928, 17.321], [9.888, 4.534, 21.912], [0.898, 10.284, 17.456], [4.649, 5.937, 21.43], [9.895, 0.658, 23.388], [1.138, 0.692, 21.431], [4.644, 7.196, 23.012], [0.794, 4.207, 14.118], [8.412, 10.134, 17.373], [9.897, 8.35, 23.441], [8.145, 8.665, 21.628], [4.647, 8.664, 21.623], [7.249, 2.022, 15.907], [5.874, 7.534, 15.709], [4.643, 1.949, 23.014], [6.425, 4.65, 19.88], [4.706, 5.516, 19.337], [9.589, 1.578, 14.29], [6.539, 3.341, 17.219], [6.785, 4.576, 15.669], [1.139, 1.95, 23.013], [0.669, 7.303, 15.991], [1.139, 3.416, 21.622], [1.141, 7.2, 23.008], [0.7, 7.808, 18.643], [9.957, 5.052, 19.736], [10.057, 3.529, 18.357], [6.398, 0.659, 23.386], [4.642, 3.411, 21.62], [2.891, 5.907, 23.374], [9.895, 9.786, 21.915], [8.137, 5.942, 21.431], [2.89, 4.53, 21.909], [8.139, 3.415, 21.624], [1.133, 5.94, 21.428], [6.488, 1.751, 18.711], [2.909, 4.592, 19.765], [6.419, 9.879, 19.84], [9.907, 8.689, 17.245], [2.851, 10.319, 19.721], [2.892, 8.347, 23.44], [1.353, 2.471, 18.736], [4.816, 0.542, 19.26], [8.105, 4.274, 18.087], [6.392, 5.907, 23.387], [2.238, 2.569, 16.029], [6.392, 8.349, 23.445], [0.328, 5.182, 15.734], [6.398, 9.782, 21.917], [8.15, 0.692, 21.433], [0.927, 0.563, 19.305], [7.974, 5.96, 19.207], [6.39, 4.534, 21.914], [9.884, 3.543, 16.368], [9.89, 3.101, 23.441], [2.892, 0.658, 23.382], [8.143, 7.197, 23.016], [2.891, 3.098, 23.439], [6.11, 6.894, 18.681], [9.82, 9.885, 19.785], [1.144, 8.666, 21.618], [9.888, 5.908, 23.384], [2.895, 9.782, 21.914], [6.9, 6.242, 14.36], [2.304, 0.246, 14.585], [3.844, 1.756, 17.989], [2.623, 5.191, 13.355], [2.159, 7.693, 13.967], [8.744, 7.196, 17.914], [1.156, 4.921, 17.72], [8.445, 3.445, 14.566], [2.859, 9.579, 12.92], [2.87, 0.19, 16.6], [9.434, 9.005, 15.217], [3.154, 8.371, 16.312], [7.281, 4.494, 12.902], [4.85, 9.864, 17.612], [9.577, 8.401, 10.914], [10.216, 7.729, 13.652], [2.567, 5.715, 15.516], [4.709, 4.283, 17.679], [8.134, 0.208, 15.056], [1.233, 2.071, 14.203]]}, "notes_on_the_results": {"known_limit": "Where our DFT code holds a lanthanide's 4f shell in the core, it uses pslibrary's PAW files with an added f projector. That projector was set by agreement with VASP, so a repeat in VASP isn't wholly independent. "}, "run_times": ["melt and quench of 2 cells with the learned potential PET-MAD, 64 runs (164 atoms): 2,358 to 5,002 s each on 4 vCPUs (AMD EPYC, Intel Xeon).", "r²SCAN relaxation in our DFT code, 128 runs (164 atoms): 153 to 1,364 s each on 16 vCPUs (AMD EPYC, Intel Xeon).", "HSE06 single point in our DFT code, 4 runs (164 atoms): 832 to 1,126 s each on 16 vCPUs (AMD EPYC, Intel Xeon)."]}